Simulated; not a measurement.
{"formula": "Ni15Ti4O24", "space_group": "P-3m1", "property": "magnetic ordering temperature, exchange couplings and magnons", "method": {"name": "r²SCAN linear response, with a classical Monte Carlo", "program": "The DFT code and UppASD 6.0.2"}, "notes": ["These values belong to the calculated collinear order, which may well not be the real one, and another order would have others.", "The spins are turned slightly, with all the electrons free to relax, and the energy is mapped on E = −Σ J e·e over pairs of unit vectors, so a positive J favours parallel spins.", "The response leaves out the U with which the crystal was relaxed.", "The model leaves out anisotropy, which can hold a collinear order against a small gain.", "The Curie–Weiss temperature is much rougher than an ordering temperature, and can have the wrong sign where couplings compete.", "A coupling's neighbours are the number of such pairs that an atom of its first site has, on average.", "With the same couplings, quantum spins S would have mean-field and Curie–Weiss temperatures (S + 1)/S times as large as these classical ones.", "An element's sites are numbered as they come in the structure.", "The remaining notes are on the crystal's structure and ground state.", "In our tests on oxides of divalent Mn or Ni, the gap in r²SCAN with a U was mostly too narrow, by up to 1.8 eV.", "r²SCAN+U can choose the wrong magnetic order, or give one to a crystal that really has none."], "caution": "Some of these results are doubtful; see the notes after them.", "structure": {"cell": {"a": 5.904, "c": 14.375}, "sites": [["Ni", "1a", 0, 0, 0], ["Ni", "2d", "1/3", "2/3", 0.3324], ["Ni", "3e", 0.5, 0, 0], ["Ni", "3f", 0.5, 0, 0.5], ["Ni", "6i", 0.1648, 0.8352, 0.1665], ["Ti", "2c", 0, 0, 0.3759], ["Ti", "2d", "1/3", "2/3", 0.7117], ["O", "2c", 0, 0, 0.2483], ["O", "2d", "1/3", "2/3", 0.0831], ["O", "2d", "1/3", "2/3", 0.5832], ["O", "6i", 0.1503, 0.8497, 0.9252], ["O", "6i", 0.1703, 0.8297, 0.4174], ["O", "6i", 0.4965, 0.5035, 0.247]], "relaxed_in": "r²SCAN+U (U = 2.4 eV on Ni and 1.4 eV on Ti)", "starting_structure": "a calculated one from the Materials Project"}, "values": {"curie_temperature_K": null, "mean_field_temperature_K": 394, "curie_weiss_temperature_K": -194, "model_keeps_the_order": false, "magnon_bandwidth_meV": null, "mean_spins_with_what_they_induce_μB": {"Ni2": 2.0, "Ni3": 1.84, "Ni4": 2.0, "Ni5": 1.92}, "chief_couplings": [{"pair": "Ni5–Ni5", "distance_Å": 2.92, "neighbours": 2, "spins": "parallel", "J_meV": 0.9}, {"pair": "Ni5–Ni5", "distance_Å": 2.98, "neighbours": 2, "spins": "parallel", "J_meV": 2.7}, {"pair": "Ni2–Ni5", "distance_Å": 2.94, "neighbours": 3, "spins": "parallel", "J_meV": 0.5}, {"pair": "Ni3–Ni5", "distance_Å": 2.94, "neighbours": 4, "spins": "opposed", "J_meV": 2.5}, {"pair": "Ni3–Ni5", "distance_Å": 4.16, "neighbours": 4, "spins": "opposed", "J_meV": -23.1}, {"pair": "Ni3–Ni5", "distance_Å": 4.18, "neighbours": 2, "spins": "opposed", "J_meV": -26.8}, {"pair": "Ni2–Ni4", "distance_Å": 2.95, "neighbours": 3, "spins": "parallel", "J_meV": 1.1}, {"pair": "Ni3–Ni3", "distance_Å": 2.95, "neighbours": 4, "spins": "parallel", "J_meV": 2.5}, {"pair": "Ni4–Ni4", "distance_Å": 2.95, "neighbours": 4, "spins": "parallel", "J_meV": 1.0}]}, "ground_state": {"method": "r²SCAN+U", "program": "dft", "energy_above_hull_meV_per_atom": 0, "magnetic_order": "ferrimagnetic"}, "notes_on_the_results": {"notes": ["In this calculation it is an insulator. The moments on Ti1 (0.16 μB), Ti2 (0.15 μB), O1 (0.13 μB), O3 (0.14 μB), O5 (0.13 μB) and O6 (0.13 μB) count as induced, and not as spins. Induced moments are by Hirshfeld's partitioning.", "All of one atom's couplings add up to: Ni2 +4.62, Ni3 +142, Ni4 +3.94, Ni5 +73.8 meV. In such a sum each counts as positive where it favours this order. The model fades them out between 7 and 14 Å, and each sum is of the faded ones, though the chief couplings are given whole. In the model, parallel spins lie 58 meV per spin above this order, with the structure held.", "Cooled in UppASD, the model ends in a spiral or canted state, 0.12 meV per spin below this order. That gain is 0.4% of the cooled state's energy. In that state the Ni4–Ni4 pairs at 2.95 Å that are parallel in this order have a mean cosine of +0.03, and the Ni4–Ni4 pairs at 5.90 Å that are parallel in this order have a mean cosine of −0.31.", "In a classical Monte Carlo (UppASD) the cooled state orders at 195 K, against 394 K in mean field. Since that state isn't the collinear order that was calculated, only the mean-field figure, which is nearly the same for both, is given as a value. In one direction its order has next to no stiffness, since its layers or chains are hardly coupled or since couplings cancel, and a lone layer or chain of such spins never quite orders. So the Monte Carlo's figure is only an estimate: the temperature at which the order spreads across the finite sample that was simulated, or across one of its layers. Whether and where the real crystal orders would depend on its anisotropy and on quantum fluctuations, which are left out. In a ferrimagnet the Curie–Weiss temperature describes only the susceptibility far above the transition, and says little about the transition itself.", "The response is on a k-mesh of 50 points, with a smearing of 0.05 eV.", "For Cr, Mn, Fe and Ni, r²SCAN's couplings are usually too strong (judging by Alaei et al., arXiv:2504.15764). Classical spins order too low, which partly hides that in the temperature."]}, "run_times": {"this_property": ["r²SCAN single point (43 atoms, 50 k-points, spin-polarised, light settings): 20 s on 16 vCPUs (AMD EPYC).", "r²SCAN single point with exchange couplings (43 atoms, 50 k-points, spin-polarised): 6.6 min on 16 vCPUs (Intel Xeon).", "UppASD, classical Heisenberg Monte Carlo temperature scan with the model's ground state (14 spins and 2,526 couplings per cell, supercells of some thousands of spins): 12 min on 2 vCPUs (AMD EPYC).", "Together these used 2.3 vCPU-hours."]}}